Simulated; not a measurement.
{"subject": "A step of wet etching: the Si–N bond of Si(NHSiH₃)₂(OH)–NHSiH₃, attacked in water by HF with acetic acid, with 3 further water molecules", "context": "The cluster is a free molecule that stands for one site of silicon nitride, with no lattice to hold it. The etchant is met in HF diluted with acetic acid. Clusters and etchants are crossed systematically, so this needn't be a workable etch, and one step's rate isn't a film's etch rate.", "cluster_smiles": "O[Si:1](N[SiH3])(N[SiH3])[NH:2][SiH3]", "etchant_smiles": "[FH:3].CC(O)=O", "numbered_atoms": "1 is the centre, 2 leaves it, and 3 or an atom like it attacks. Protons on N, O, S and halogens are free to move, so the names are of the starting forms.", "total_charge": 0, "method": {"search": "A learned potential (OrbMol-v2), with a correction for the solvent that we fitted to DFT, searched at random for the complexes, intermediates and saddles, with protons passing directly or by way of the other molecules. It kept only paths on which the named etchant breaks the named bond, though a water may bind the centre too, and which leave the cluster's other bonds whole. So an attack by another of the molecules, on another bond or on a capping group may be faster. Most of that search ran on a quicker network that we taught to copy the potential, which then refined the lowest. All structures are closed shells, so no path by way of radicals, or of the solid's own electrons and holes, was searched.", "structures_and_vibrations": "B3LYP-D4 in PySCF, in a C-PCM continuum of water with SMD's radii (but at least 2 Å for metals), then converged the lowest candidates, followed each saddle downhill to both its ends by relaxations in short steps, and gave the vibrations, by differences of its forces. Its basis is def2-SVP on H to F, and def2-TZVP on heavier atoms without the main groups' f functions, with diffuse functions on N, chalcogens and halogens. Every structure, vibration and energy here is from DFT or beyond. ", "energies": "Final energies are single points by PySCF, in the def2-TZVPD basis with density fitting, in SMD's continuum of water at 25 °C, with SMD18's radii for Br and I and at least 2 Å for each metal. Elements past Kr have def2's scalar-relativistic core potentials, and there is no other relativity, no spin–orbit coupling and no counterpoise correction. The second continuum is C-PCM, with 1.2 times the van der Waals radii (1.32 Å for H, and at least 2.4 Å for metals) and no surface tensions. The values in a vacuum are on the same structures. There most ions with two or more negative charges don't bind their last electrons, which only the basis holds in. CCSD(T) is a composite estimate of its basis limit in a vacuum, with ωB97M-V's solvation energy added: Hartree–Fock in quadruple zeta, MP2's correlation extrapolated from triple and quadruple zeta (both by PySCF), and Psi4's DLPNO-CCSD(T) less its local MP2 in triple zeta, with its normal cut-offs, but for a tight one on pairs and looser ones on triples. The bases are jun-cc-pV(n+d)Z for H, B to F and Al to Cl, cc-pwCVnZ for the d block, and aug-cc-pwCVnZ less its highest diffuse shell for the heavier p block, with core potentials from Cu on. The d block's outer cores and the heavier p block's d shells are correlated, and other cores are frozen. On 14 small reactions of ours, the local approximation was 0.014 eV (0.6% of their mean size) from canonical CCSD(T) on average, and at most 0.04 eV (3%), and bound every complex a little too weakly.", "charges_and_bond_orders": "Charges, Wiberg's bond orders (both in intrinsic atomic orbitals) and frontier levels are ωB97M-V's in SMD. Atoms are numbered by their lines in that point's own structure, and angles are in degrees.", "free_energies": "A free energy adds to each method's energy the zero-point and thermal terms of a rigid rotor and harmonic oscillator, with Grimme's free-rotor entropy for soft modes, at 1 mol/L. Each state is the lowest arrangement that was found for it, with no symmetry number or entropy of conformers, so values are for one bond. Changes of conformer and of hydrogen bonds, the moves of protons away from an intermediate's centre or within the reactants' and products' complexes, and a metal's uptake of water are all taken to be fast.", "barriers_and_rates": "The barrier is the largest rise in free energy along the path, from the separate reactants, their complex, or any intermediate that is reached before that rise's top. B3LYP-D4, with estimated thermal terms, judges which minima off the path are so reached. But where such a minimum seemed deep enough to raise the barrier, and its way in lay within about 30 kJ/mol of that top, ωB97M-V at 25 °C settles it for all methods. Every method's barrier is along the path that is lowest by ωB97M-V, which needn't be its own lowest. Rates are Eyring's, with no tunnelling or recrossing. The continuum is that of pure water at 25 °C at every temperature, which is a rough stand-in for a hot or concentrated bath, and its own entropy is counted in the energy. Bringing molecules together costs a gas's entropy here, so a barrier from the separate reactants probably grows too fast with temperature, by roughly 15 kJ/mol in 100 K, and these rates give no reliable activation energy."}, "known_errors": "These calculations missed their check against measurements, in every method. On 31 measured rates of molecules in water, ωB97M-V's barriers are 13 kJ/mol (17%) off on average, which is over a hundredfold in rate. It orders 49 of 53 clearly different pairs of molecules' rates rightly, but its differences are about as far off as the measured ones are large. Against 19 etch rates of Si, Ge and their compounds, each taken as one site's barrier, it's 27 kJ/mol (30%) off, and orders only 16 of 21 clear pairs rightly, so it doesn't predict selectivities. Its 22 activation energies are 30 kJ/mol (51%) too low on average. No molecule tested an oxidation, fluoride's attack on Si, or any bond of Si or Ge but Si–O, and nothing tested HfO₂, ZrO₂, a low-k film or any III–V compound but AlN. For Si–N bonds, ωB97M-V's barriers are 38 kJ/mol (40%) too low on average against six etch rates of silicon nitride, and they wrongly make it faster than silica in dilute HF. In our own tests, three new searches in place of the one, with an earlier and less thorough way of following them up, moved 102 barriers by 4 kJ/mol (6%) on average, 13 of them by over 10, and by at most 26. Converging and vibrating the structures again in a triple-zeta basis on every atom moved 21 smaller cases' barriers by 1.2 kJ/mol (1.4%) on average, and by at most 4. The forces leave out the grid's response. Adding it, on a finer grid, moved 34 structures' free energies by 0.3 kJ/mol on average (0.4% of a typical barrier), and by at most 3.", "separate_reactants": {"about": "The zero of every level is the cluster alone at 1 mol/L, and the etchant together with its waters at 1 mol/L, each in the continuum. That leaves out the coming together of C₂H₄O₂ and HF from a dilute bath, whose free energy is +5 kJ/mol by ωB97M-V at 1 mol/L, from three waters round each.", "cluster": {"centre": "Si2", "centre's_charge": 1.81, "centre's_neighbours": [{"atoms": "Si2–N7", "group": "NH(Si), which leaves", "length_ang": 1.717, "bond_order": 0.75, "charge": -1.2, "hydrogen_bonds_accepted": 0}, {"atoms": "Si2–O1", "group": "OH", "length_ang": 1.654, "bond_order": 0.74, "charge": -0.91, "hydrogen_bonds_accepted": 0, "angle_from_the_leaving_atom": 113}, {"atoms": "Si2–N3", "group": "NH(Si)", "length_ang": 1.715, "bond_order": 0.76, "charge": -1.2, "hydrogen_bonds_accepted": 0, "angle_from_the_leaving_atom": 108}, {"atoms": "Si2–N5", "group": "NH(Si)", "length_ang": 1.712, "bond_order": 0.77, "charge": -1.2, "hydrogen_bonds_accepted": 0, "angle_from_the_leaving_atom": 109}], "highest_filled_eV": -9.811, "lowest_empty_eV": 0.802}, "etchant_with_its_waters": {"molecules": "C₂H₄O₂ + HF + 3 H₂O", "highest_filled_eV": -10.749}}, "mechanism": "associative: the centre takes a new group, and the bond breaks afterwards", "lowest_path_found": [{"point": "the reactants' complex", "molecules": "Si₄H₁₄N₃O⁺ + C₂H₄O₂ + F⁻ + 3 H₂O", "free_energy_at_25_C_kJ_per_mol": {"ωB97M-V": 22.8, "PBE0-D3(BJ)": 16.9, "r²SCAN-D4": 16.6, "LC-ωPBE-D3(BJ)": 18.3, "ωB97M-V in C-PCM": 28.7}, "energy_without_thermal_terms_by_ωB97M-V_kJ_per_mol": -45.5, "centre": "Si2", "centre's_charge": 1.81, "centre's_neighbours": [{"atoms": "Si2–N7", "group": "NH₂(Si), which leaves", "length_ang": 1.826, "bond_order": 0.56, "charge": -0.98, "hydrogen_bonds_accepted": 0}, {"atoms": "Si2–O1", "group": "OH", "length_ang": 1.622, "bond_order": 0.81, "charge": -0.9, "hydrogen_bonds_accepted": 1, "angle_from_the_leaving_atom": 106}, {"atoms": "Si2–N3", "group": "NH(Si)", "length_ang": 1.696, "bond_order": 0.81, "charge": -1.19, "hydrogen_bonds_accepted": 0, "angle_from_the_leaving_atom": 106}, {"atoms": "Si2–N5", "group": "NH(Si)", "length_ang": 1.697, "bond_order": 0.81, "charge": -1.19, "hydrogen_bonds_accepted": 0, "angle_from_the_leaving_atom": 108}]}, {"point": "saddle 1", "what": "Between the two ends of its descents, Si2–F9 forms.", "unstable_mode_per_cm": "64i", "that_mode_mostly_changes": ["Si2–F9"], "free_energy_at_25_C_kJ_per_mol": {"ωB97M-V": 32.2, "PBE0-D3(BJ)": 42.1, "r²SCAN-D4": 32.9, "LC-ωPBE-D3(BJ)": 36.9, "ωB97M-V in C-PCM": 43.1}, "energy_without_thermal_terms_by_ωB97M-V_kJ_per_mol": -39.5, "centre": "Si2", "centre's_charge": 1.8, "centre's_neighbours": [{"atoms": "Si2–N7", "group": "NH₂(Si), which leaves", "length_ang": 1.831, "bond_order": 0.55, "charge": -0.96, "hydrogen_bonds_accepted": 0}, {"atoms": "Si2–O1", "group": "OH", "length_ang": 1.665, "bond_order": 0.7, "charge": -0.9, "hydrogen_bonds_accepted": 0, "angle_from_the_leaving_atom": 95}, {"atoms": "Si2–N3", "group": "NH(Si)", "length_ang": 1.7, "bond_order": 0.83, "charge": -1.18, "hydrogen_bonds_accepted": 0, "angle_from_the_leaving_atom": 114}, {"atoms": "Si2–N5", "group": "NH(Si)", "length_ang": 1.702, "bond_order": 0.81, "charge": -1.18, "hydrogen_bonds_accepted": 0, "angle_from_the_leaving_atom": 111}, {"atoms": "Si2–F9", "group": "F", "length_ang": 2.434, "bond_order": 0.12, "charge": -0.64, "hydrogen_bonds_accepted": 2, "angle_from_the_leaving_atom": 76}]}, {"point": "intermediate 1", "what": "an adduct", "molecules": "Si₄H₁₄N₃OF + C₂H₄O₂ + 3 H₂O", "free_energy_at_25_C_kJ_per_mol": {"PBE0-D3(BJ)": -3.4, "r²SCAN-D4": -12.3, "LC-ωPBE-D3(BJ)": -6.0, "ωB97M-V in C-PCM": -3.0}, "energy_without_thermal_terms_by_ωB97M-V_kJ_per_mol": -87.3, "note": "It's the same molecule as intermediate 2, but for its conformer and any protons away from the centre, with a like group named as the one that leaves. So no saddle need be crossed between them.", "centre": "Si2", "centre's_charge": 1.79, "centre's_neighbours": [{"atoms": "Si2–N7", "group": "NH₂(Si), which leaves", "length_ang": 2.088, "bond_order": 0.37, "charge": -0.94, "hydrogen_bonds_accepted": 0}, {"atoms": "Si2–O1", "group": "OH", "length_ang": 1.676, "bond_order": 0.69, "charge": -0.89, "hydrogen_bonds_accepted": 1, "angle_from_the_leaving_atom": 88}, {"atoms": "Si2–N3", "group": "NH(Si)", "length_ang": 1.729, "bond_order": 0.76, "charge": -1.18, "hydrogen_bonds_accepted": 0, "angle_from_the_leaving_atom": 90}, {"atoms": "Si2–N5", "group": "NH(Si)", "length_ang": 1.73, "bond_order": 0.76, "charge": -1.17, "hydrogen_bonds_accepted": 0, "angle_from_the_leaving_atom": 88}, {"atoms": "Si2–F9", "group": "F", "length_ang": 1.718, "bond_order": 0.47, "charge": -0.62, "hydrogen_bonds_accepted": 0, "angle_from_the_leaving_atom": 179}]}, {"point": "saddle 2", "what": "Between the two ends of its descents, Si2–N7 breaks.", "unstable_mode_per_cm": "88i", "that_mode_mostly_changes": ["Si2–N7"], "free_energy_at_25_C_kJ_per_mol": {"ωB97M-V": -9.5, "PBE0-D3(BJ)": 0.6, "r²SCAN-D4": -9.8, "LC-ωPBE-D3(BJ)": 1.4, "ωB97M-V in C-PCM": -3.0}, "energy_without_thermal_terms_by_ωB97M-V_kJ_per_mol": -81.2, "centre": "Si2", "centre's_charge": 1.85, "centre's_neighbours": [{"atoms": "Si2–N7", "group": "NH₂(Si), which leaves", "length_ang": 2.597, "bond_order": 0.16, "charge": -0.99, "hydrogen_bonds_accepted": 0}, {"atoms": "Si2–O1", "group": "OH", "length_ang": 1.647, "bond_order": 0.73, "charge": -0.89, "hydrogen_bonds_accepted": 1, "angle_from_the_leaving_atom": 82}, {"atoms": "Si2–N3", "group": "NH(Si)", "length_ang": 1.712, "bond_order": 0.79, "charge": -1.18, "hydrogen_bonds_accepted": 0, "angle_from_the_leaving_atom": 83}, {"atoms": "Si2–N5", "group": "NH(Si)", "length_ang": 1.713, "bond_order": 0.78, "charge": -1.18, "hydrogen_bonds_accepted": 0, "angle_from_the_leaving_atom": 82}, {"atoms": "Si2–F9", "group": "F", "length_ang": 1.66, "bond_order": 0.54, "charge": -0.6, "hydrogen_bonds_accepted": 0, "angle_from_the_leaving_atom": 179}]}, {"point": "the products' complex", "molecules": "Si₃H₉N₂OF + C₂H₃O₂⁻ + SiH₆N⁺ + 3 H₂O", "free_energy_at_25_C_kJ_per_mol": {"ωB97M-V": -27.3, "PBE0-D3(BJ)": -29.1, "r²SCAN-D4": -35.6, "LC-ωPBE-D3(BJ)": -21.9, "ωB97M-V in C-PCM": -18.3}, "energy_without_thermal_terms_by_ωB97M-V_kJ_per_mol": -98.2, "centre": "Si2", "centre's_charge": 1.89, "centre's_neighbours": [{"atoms": "Si2–N7", "group": "NH₃(Si), which leaves", "length_ang": 3.724, "bond_order": 0, "charge": -0.8, "hydrogen_bonds_accepted": 0}, {"atoms": "Si2–O1", "group": "OH", "length_ang": 1.633, "bond_order": 0.76, "charge": -0.91, "hydrogen_bonds_accepted": 1}, {"atoms": "Si2–N3", "group": "NH(Si)", "length_ang": 1.698, "bond_order": 0.8, "charge": -1.21, "hydrogen_bonds_accepted": 0}, {"atoms": "Si2–N5", "group": "NH(Si)", "length_ang": 1.703, "bond_order": 0.81, "charge": -1.2, "hydrogen_bonds_accepted": 0}, {"atoms": "Si2–F9", "group": "F", "length_ang": 1.628, "bond_order": 0.6, "charge": -0.59, "hydrogen_bonds_accepted": 0}]}], "barrier": {"at_25_C_kJ_per_mol": {"ωB97M-V": 32.2, "PBE0-D3(BJ)": 42.1, "r²SCAN-D4": 32.9, "LC-ωPBE-D3(BJ)": 36.9, "ωB97M-V in C-PCM": 43.1}, "range_over_the_methods_kJ_per_mol": 10.9, "that_range_as_percent_of_ωB97M-V's_barrier": 34, "by_ωB97M-V_it_runs": "from the separate reactants to saddle 1", "its_parts_by_ωB97M-V_kJ_per_mol": {"energy_in_a_vacuum": -40.1, "the_continuum": 0.6, "zero_point_energy": 12.9, "thermal_enthalpy": 0.7, "minus_T_times_entropy": 58.2}, "the_same_rise_by_the_structures'_B3LYP-D4_kJ_per_mol": 41.1}, "rates": [{"celsius": 25, "barrier_by_ωB97M-V_kJ_per_mol": 32.2, "log10_of_the_rate_per_second_with_1_mol_per_L_of_etchant_with_its_parts_together": {"ωB97M-V": 7.1, "PBE0-D3(BJ)": 5.4, "r²SCAN-D4": 7.0, "LC-ωPBE-D3(BJ)": 6.3, "ωB97M-V in C-PCM": 5.2}}, {"celsius": 80, "barrier_by_ωB97M-V_kJ_per_mol": 43.3, "log10_of_the_rate_per_second_with_1_mol_per_L_of_etchant_with_its_parts_together": {"ωB97M-V": 6.5, "PBE0-D3(BJ)": 5.0, "r²SCAN-D4": 6.4, "LC-ωPBE-D3(BJ)": 5.8, "ωB97M-V in C-PCM": 4.8}}], "another_path": {"mechanism": "associative: the centre takes a new group, and the bond breaks afterwards", "points": ["the reactants' complex", {"point": "saddle 3", "what": "Between the two ends of its descents, Si2–F9 forms.", "unstable_mode_per_cm": "112i", "that_mode_mostly_changes": ["Si2–F9"], "free_energy_at_25_C_kJ_per_mol": {"ωB97M-V": 33.0, "PBE0-D3(BJ)": 42.0, "r²SCAN-D4": 35.3, "LC-ωPBE-D3(BJ)": 34.9, "ωB97M-V in C-PCM": 44.8}, "energy_without_thermal_terms_by_ωB97M-V_kJ_per_mol": -29.9, "centre": "Si2", "centre's_charge": 1.78, "centre's_neighbours": [{"atoms": "Si2–N7", "group": "NH(Si), which leaves", "length_ang": 1.704, "bond_order": 0.81, "charge": -1.17, "hydrogen_bonds_accepted": 0}, {"atoms": "Si2–O1", "group": "OH", "length_ang": 1.657, "bond_order": 0.71, "charge": -0.93, "hydrogen_bonds_accepted": 0, "angle_from_the_leaving_atom": 99}, {"atoms": "Si2–N3", "group": "NH(Si)", "length_ang": 1.704, "bond_order": 0.81, "charge": -1.17, "hydrogen_bonds_accepted": 0, "angle_from_the_leaving_atom": 127}, {"atoms": "Si2–N5", "group": "NH₂(Si)", "length_ang": 1.846, "bond_order": 0.54, "charge": -0.95, "hydrogen_bonds_accepted": 0, "angle_from_the_leaving_atom": 112}, {"atoms": "Si2–F9", "group": "F", "length_ang": 2.335, "bond_order": 0.16, "charge": -0.65, "hydrogen_bonds_accepted": 2, "angle_from_the_leaving_atom": 80}], "other_imaginary_modes_counted_as_real_per_cm": ["54i"]}, {"point": "intermediate 2", "what": "an adduct", "molecules": "Si₄H₁₄N₃OF + C₂H₄O₂ + 3 H₂O", "free_energy_at_25_C_kJ_per_mol": {"ωB97M-V": -13.6, "PBE0-D3(BJ)": -3.0, "r²SCAN-D4": -13.5, "LC-ωPBE-D3(BJ)": -7.6, "ωB97M-V in C-PCM": -2.8}, "energy_without_thermal_terms_by_ωB97M-V_kJ_per_mol": -90.6, "note": "It's the same molecule as intermediate 1, but for its conformer and any protons away from the centre, with a like group named as the one that leaves. So no saddle need be crossed between them.", "centre": "Si2", "centre's_charge": 1.78, "centre's_neighbours": [{"atoms": "Si2–N7", "group": "NH(Si), which leaves", "length_ang": 1.731, "bond_order": 0.76, "charge": -1.18, "hydrogen_bonds_accepted": 0}, {"atoms": "Si2–O1", "group": "OH", "length_ang": 1.682, "bond_order": 0.68, "charge": -0.88, "hydrogen_bonds_accepted": 1, "angle_from_the_leaving_atom": 119}, {"atoms": "Si2–N3", "group": "NH(Si)", "length_ang": 1.729, "bond_order": 0.76, "charge": -1.18, "hydrogen_bonds_accepted": 0, "angle_from_the_leaving_atom": 122}, {"atoms": "Si2–N5", "group": "NH₂(Si)", "length_ang": 2.017, "bond_order": 0.41, "charge": -0.93, "hydrogen_bonds_accepted": 0, "angle_from_the_leaving_atom": 91}, {"atoms": "Si2–F9", "group": "F", "length_ang": 1.747, "bond_order": 0.45, "charge": -0.61, "hydrogen_bonds_accepted": 1, "angle_from_the_leaving_atom": 90}]}, "intermediate 1", "saddle 2", "the products' complex"], "barrier_at_25_C_kJ_per_mol": {"ωB97M-V": 33.0, "PBE0-D3(BJ)": 42.0, "r²SCAN-D4": 35.3, "LC-ωPBE-D3(BJ)": 34.9, "ωB97M-V in C-PCM": 44.8}}, "net_reaction": {"about": "That bond's reaction with the neutral reagent, between separate molecules in the continuum with no explicit water, each at 1 mol/L but for water, which is pure. Against eight measured equilibria, ωB97M-V's net reactions are 28 kJ/mol (109%) too favourable for the four in which HF replaces a borate's OH, and 6 (47%) off on average for the rest. Against the NBS tables (Wagman et al., J. Phys. Chem. Ref. Data 11, Suppl. 2, 1982), ωB97M-V in SMD hydrates a lone HF 14 kJ/mol (43%) too weakly, and a water 4 kJ/mol (16%) too strongly, which by itself makes the side with HF too high.", "smiles": "F + O[Si](N[SiH3])(N[SiH3])N[SiH3] >> N[SiH3] + O[Si](F)(N[SiH3])N[SiH3]", "free_energy_at_25_C_kJ_per_mol": {"ωB97M-V": -74.9, "PBE0-D3(BJ)": -68.6, "r²SCAN-D4": -79.8, "LC-ωPBE-D3(BJ)": -66.6, "CCSD(T)": -74.7, "ωB97M-V in C-PCM": -76.6}, "energy_without_thermal_terms_by_ωB97M-V_kJ_per_mol": -65.8}, "other_saddles_or_held_points": {"about": "These are the structures' own B3LYP-D4 energies, with no thermal terms, above the reactants' complex. None is on the paths above.", "list": [{"between": ["intermediate 1", "an adduct"], "is_a_saddle": true, "energy_kJ_per_mol": 4.3, "changing_bonds_ang": ["N–H 1.26", "O–H 1.25"]}, {"between": ["the products' complex", "an adduct"], "is_a_saddle": true, "energy_kJ_per_mol": 28.7, "changing_bonds_ang": ["O–H 1.27", "Si–N 2.53", "O–H 1.14"]}]}, "starts_in_the_search": 8420, "series": ["Si(OH)–NHSiH₃, with NHSiH₃ or OSiH₃ on the centre, in which what changes is the number of OSiH₃ groups on the centre", "Si(OH)–NHSiH₃, with OH or NHSiH₃ on the centre, in which what changes is the number of NHSiH₃ groups on the centre", "Si(NHSiH₃)₂(OH)–NHSiH₃ with each etchant"], "structures_ang": {"the separate cluster": ["O -1.642 1.956 1.097", "Si -0.668 0.777 0.466", "N 0.678 0.468 1.483", "Si 1.317 -1.089 1.892", "N -0.124 1.355 -1.051", "Si 1.510 1.366 -1.620", "N -1.495 -0.709 0.227", "Si -1.572 -1.609 -1.249", "H -2.091 1.777 1.937", "H 1.152 1.270 1.901", "H 2.598 -0.873 2.610", "H 1.571 -1.911 0.683", "H 0.411 -1.870 2.775", "H -0.816 1.770 -1.677", "H 2.138 0.027 -1.495", "H 1.485 1.760 -3.050", "H 2.373 2.328 -0.883", "H -2.014 -1.101 1.014", "H -2.256 -2.893 -0.956", "H -2.333 -0.905 -2.315", "H -0.219 -1.894 -1.790"], "the reactants' complex": ["O -1.077 -0.808 -1.255", "Si -0.716 -0.836 0.326", "N -1.985 -1.422 1.286", "Si -1.989 -2.866 2.259", "N 0.733 -1.655 0.660", "Si 1.673 -2.743 -0.320", "N -0.498 0.911 0.810", "Si -0.545 1.307 2.582", "F 0.433 0.648 -2.615", "C 4.298 0.746 0.055", "C 2.927 0.994 -0.503", "O 2.089 1.696 0.071", "O 2.686 0.377 -1.636", "O -2.382 2.438 -0.517", "O -3.639 0.232 -1.709", "O -0.471 3.101 -2.371", "H -0.485 -0.242 -1.861", "H -2.881 -0.933 1.233", "H -3.325 -2.961 2.892", "H -0.944 -2.804 3.310", "H -1.741 -4.084 1.446", "H 1.074 -1.568 1.622", "H 1.437 -4.160 0.062", "H 1.284 -2.561 -1.734", "H 3.116 -2.459 -0.137", "H 0.411 1.249 0.412", "H 0.089 2.631 2.732", "H -1.964 1.325 2.980", "H 0.217 0.253 3.280", "H 1.731 0.533 -1.999", "H 4.299 -0.259 0.510", "H 5.052 0.750 -0.744", "H 4.541 1.486 0.826", "H -0.114 2.186 -2.518", "H -2.930 1.750 -0.961", "H -1.241 1.496 0.318", "H -2.779 -0.241 -1.677", "H -3.836 0.337 -2.652", "H -0.778 3.398 -3.241", "H -1.769 2.759 -1.225"], "saddle 1": ["O -1.266 -0.868 -2.736", "Si -0.053 -0.619 -1.623", "N 0.995 -1.950 -1.766", "Si 2.591 -2.256 -1.159", "N 0.481 0.967 -1.929", "Si -0.275 2.167 -2.923", "N -1.146 -0.687 -0.156", "Si -2.944 -0.537 -0.357", "F 1.471 -0.296 0.247", "C 0.112 3.864 1.894", "C 0.175 2.434 1.450", "O -0.826 1.718 1.337", "O 1.386 2.004 1.178", "O 1.121 -1.598 2.484", "O -0.766 -3.120 1.253", "O -1.090 -0.224 3.506", "H -1.033 -1.006 -3.665", "H 0.666 -2.645 -2.438", "H 3.523 -1.118 -1.340", "H 2.653 -2.735 0.241", "H 3.100 -3.374 -2.005", "H 1.296 1.282 -1.407", "H 0.552 3.395 -2.831", "H -0.356 1.746 -4.346", "H -1.656 2.483 -2.478", "H -0.848 0.074 0.491", "H -3.221 0.684 -1.132", "H -3.439 -1.762 -1.007", "H -3.472 -0.422 1.019", "H 1.392 1.040 0.819", "H -0.896 4.119 2.240", "H 0.850 4.044 2.690", "H 0.384 4.509 1.042", "H -0.963 -1.585 0.361", "H 1.960 -1.851 2.894", "H 1.349 -1.112 1.647", "H -0.359 -3.763 0.654", "H -0.016 -2.751 1.780", "H -0.291 -0.730 3.243", "H -1.143 0.476 2.832"], "intermediate 1": ["O 1.533 -0.499 -1.099", "Si 0.187 0.449 -1.412", "N -0.646 0.207 -2.908", "Si -0.420 1.126 -4.354", "N -0.342 1.536 -0.175", "Si 0.238 3.140 0.089", "N -0.986 -1.037 -0.531", "Si -2.773 -0.933 -0.487", "F 1.160 1.687 -2.097", "C -1.127 0.883 3.646", "C -0.032 0.180 2.902", "O -0.198 -0.910 2.344", "O 1.103 0.837 2.856", "O 1.184 -3.180 -0.842", "O 1.467 -3.064 1.860", "O 2.864 -0.073 1.202", "H 1.423 -1.480 -1.044", "H -1.314 -0.556 -2.997", "H -1.386 0.599 -5.354", "H 0.943 1.004 -4.937", "H -0.697 2.574 -4.170", "H -1.030 1.231 0.508", "H -0.074 4.078 -1.020", "H 1.704 3.206 0.328", "H -0.443 3.646 1.310", "H -0.632 -1.091 0.437", "H -3.305 -2.046 0.331", "H -3.262 -1.037 -1.877", "H -3.131 0.366 0.115", "H 1.784 0.412 2.220", "H -0.729 1.430 4.512", "H -1.573 1.621 2.958", "H -1.903 0.171 3.952", "H -0.700 -1.929 -0.955", "H 1.899 -3.701 -1.239", "H 1.316 -3.246 0.139", "H 1.030 -3.778 2.348", "H 0.937 -2.259 2.057", "H 2.411 -0.192 0.324", "H 3.520 0.627 1.061"], "saddle 2": ["O 1.568 -0.496 -1.117", "Si 0.383 0.564 -1.550", "N -0.543 0.160 -2.932", "Si -0.527 0.954 -4.472", "N -0.240 1.545 -0.292", "Si 0.259 3.145 0.143", "N -1.116 -1.233 -0.423", "Si -2.840 -0.982 -0.273", "F 1.343 1.728 -2.242", "C -1.313 0.887 3.599", "C -0.205 0.121 2.942", "O -0.345 -1.028 2.520", "O 0.918 0.799 2.821", "O 1.266 -3.148 -0.859", "O 1.702 -2.790 1.822", "O 2.777 -0.233 1.291", "H 1.417 -1.479 -1.107", "H -1.192 -0.620 -2.863", "H -1.580 0.318 -5.302", "H 0.774 0.823 -5.177", "H -0.820 2.406 -4.355", "H -0.939 1.147 0.328", "H 1.706 3.223 0.473", "H -0.525 3.538 1.339", "H 0.002 4.135 -0.935", "H -0.649 -1.288 0.488", "H -3.543 -2.062 0.470", "H -3.411 -0.894 -1.638", "H -3.041 0.295 0.451", "H 1.617 0.329 2.257", "H -0.928 1.530 4.402", "H -1.764 1.541 2.832", "H -2.083 0.204 3.977", "H -0.857 -2.079 -0.935", "H 2.005 -3.648 -1.235", "H 1.426 -3.137 0.120", "H 0.934 -2.237 2.090", "H 2.402 -2.117 1.720", "H 2.401 -0.258 0.373", "H 3.561 0.336 1.248"], "the products' complex": ["O -0.541 -1.212 1.266", "Si 1.082 -1.035 1.282", "N 1.803 -1.360 -0.220", "Si 2.872 -2.631 -0.710", "N 1.533 0.479 1.918", "Si 1.019 1.331 3.341", "N -1.391 -1.493 -1.465", "Si -1.386 -3.053 -2.382", "F 1.611 -2.246 2.232", "C 1.416 2.412 -1.198", "C 0.225 1.580 -1.634", "O 0.437 0.437 -2.137", "O -0.934 2.077 -1.491", "O -3.239 0.625 -1.050", "O -1.551 3.173 0.886", "O -2.308 0.705 1.666", "H -1.164 -0.454 1.468", "H 1.519 -0.722 -0.977", "H 4.170 -2.577 0.013", "H 2.291 -3.976 -0.465", "H 3.121 -2.468 -2.162", "H -2.736 0.717 2.535", "H 2.134 1.475 4.313", "H 0.536 2.696 3.012", "H -0.075 0.552 3.963", "H -0.704 -0.776 -1.843", "H -0.006 -3.568 -2.311", "H -2.350 -3.947 -1.711", "H -1.791 -2.727 -3.762", "H 2.334 0.894 1.438", "H 1.187 2.958 -0.273", "H 1.623 3.158 -1.984", "H 2.311 1.791 -1.061", "H -1.131 -1.597 -0.462", "H -2.446 1.157 -1.307", "H -3.159 0.575 -0.077", "H -1.254 2.884 -0.017", "H -0.751 3.504 1.323", "H -2.299 -0.979 -1.451", "H -2.009 1.639 1.493"], "saddle 3": ["O -2.175 0.423 0.896", "Si -0.599 -0.088 0.847", "N -0.698 -1.714 1.348", "Si -2.114 -2.534 1.914", "N -0.259 0.020 -0.964", "Si -0.348 1.654 -1.757", "N 0.122 1.197 1.703", "Si -0.684 2.576 2.372", "F 1.646 -0.722 0.748", "C 4.355 1.256 -2.467", "C 3.296 0.505 -1.714", "O 2.358 -0.079 -2.260", "O 3.437 0.538 -0.404", "O -2.016 -1.864 -2.244", "O -3.910 -0.249 -1.064", "O 2.394 -1.345 3.223", "H -2.834 0.163 0.204", "H 0.172 -2.241 1.368", "H -2.709 -1.892 3.113", "H -3.177 -2.612 0.880", "H -1.702 -3.914 2.272", "H -0.900 -0.645 -1.454", "H 0.797 2.437 -1.262", "H -0.275 1.420 -3.212", "H -1.636 2.259 -1.376", "H 1.123 1.133 1.870", "H -1.347 3.408 1.335", "H 0.359 3.399 3.036", "H -1.710 2.216 3.383", "H 2.685 0.013 0.067", "H 4.248 2.331 -2.247", "H 4.254 1.090 -3.546", "H 5.354 0.949 -2.122", "H 0.692 -0.343 -1.163", "H -1.930 -2.762 -1.886", "H -1.961 -1.966 -3.207", "H -4.662 -0.765 -0.734", "H -3.350 -0.895 -1.552", "H 1.588 -1.242 3.750", "H 2.116 -1.115 2.304"], "intermediate 2": ["O 0.460 1.431 -0.884", "Si -0.827 1.064 0.135", "N -0.580 -0.040 1.443", "Si -0.055 0.362 3.038", "N -1.172 -0.472 -1.126", "Si -1.167 -0.117 -2.895", "N -2.383 1.742 -0.208", "Si -3.016 3.218 0.427", "F -0.464 2.411 1.186", "C 1.119 -3.663 1.884", "C 1.299 -2.794 0.676", "O 2.287 -1.934 0.767", "O 0.557 -2.858 -0.311", "O 1.594 3.826 0.004", "O 2.496 -0.343 -1.245", "O 1.639 -2.467 -2.856", "H 0.938 2.263 -0.667", "H -0.778 -1.026 1.295", "H 1.276 1.022 3.063", "H 0.056 -0.915 3.791", "H -0.999 1.239 3.780", "H -2.061 -0.915 -0.863", "H 0.223 0.020 -3.354", "H -1.944 1.118 -3.113", "H -1.826 -1.256 -3.573", "H -3.030 1.233 -0.805", "H -2.216 4.413 0.052", "H -4.376 3.385 -0.152", "H -3.155 3.223 1.907", "H -0.463 -1.199 -0.929", "H 0.534 -4.556 1.631", "H 0.567 -3.079 2.640", "H 2.089 -3.939 2.318", "H 1.231 -2.704 -1.995", "H 2.479 3.735 0.390", "H 0.981 3.646 0.740", "H 2.344 -1.306 -0.048", "H 2.259 -0.944 -1.986", "H 2.338 -3.126 -2.990", "H 1.748 0.302 -1.170"]}, "run_times": ["search by a learned potential (OrbMol-v2) plus a model of solvation (40 atoms): 1,516 s on 32 vCPUs (AMD EPYC).", "convergence of saddles, with the descents to their ends, by B3LYP-D4 in C-PCM water, in PySCF, 5 runs (40 atoms): 1,086 to 2,364 s each on 16 vCPUs (AMD EPYC, Intel Xeon).", "relaxation of the lowest candidates by B3LYP-D4 in C-PCM water, in PySCF, 5 runs (40 atoms): 276 to 1,040 s each on 16 vCPUs (AMD EPYC, Intel Xeon).", "vibrations by B3LYP-D4 in C-PCM water, in PySCF, 14 runs (40 atoms): 845 to 1,601 s each on 32 vCPUs (AMD EPYC).", "def2-TZVPD single points in PySCF, in four functionals in SMD water, and in ωB97M-V also in C-PCM and a vacuum, 9 runs (40 atoms): 1,521 to 2,962 s each on 8 vCPUs (AMD EPYC, Intel Xeon).", "search by a learned potential (OrbMol-v2) plus a model of solvation, 3 runs (16 to 21 atoms): 163 to 799 s each on 16 vCPUs (AMD EPYC).", "relaxation of the lowest candidates by B3LYP-D4 in C-PCM water, in PySCF (21 atoms): 268 s on 8 vCPUs (AMD EPYC).", "vibrations by B3LYP-D4 in C-PCM water, in PySCF, 3 runs (16 to 21 atoms): 175 to 590 s each on 16 vCPUs (AMD EPYC).", "relaxation of the lowest candidates by B3LYP-D4 in C-PCM water, in PySCF, 4 runs (2 to 19 atoms): 12 to 262 s each on 4 vCPUs (AMD EPYC, Intel Xeon).", "search by a learned potential (OrbMol-v2) plus a model of solvation, 2 runs (2 to 7 atoms): 11 to 22 s each on 4 vCPUs (AMD EPYC).", "vibrations by B3LYP-D4 in C-PCM water, in PySCF, 2 runs (2 to 7 atoms): 7 to 32 s each on 4 vCPUs (AMD EPYC).", "def2-TZVPD single points in PySCF, in four functionals in SMD water, and in ωB97M-V also in C-PCM and a vacuum, 5 runs (2 to 21 atoms): 11 to 358 s each on 4 vCPUs (AMD EPYC)."]}